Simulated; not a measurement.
{"formula": "CsLaS2", "space_group": "R-3m", "property": "effective masses", "method": {"name": "r²SCAN+rVV10 without spin–orbit coupling or phonons, as the bare bands' conductivity masses, averaged over each edge's carriers at 300 K", "program": "The DFT code and BoltzTraP2 26.3.1", "known_error": "In our tests against HSE06 with spin–orbit coupling, r²SCAN's mean masses were 8% off for the electrons of 12 semiconductors and 13% off for the holes of nine, which were mostly too light."}, "notes": ["A carrier's mass is the harmonic mean over directions.", "The distance to the next band is the least at one k-point, among the states within 0.1 eV of the edge.", "Spin–orbit coupling splits a degenerate valence top, and can make the holes' density-of-states mass lighter.", "Coordinates of k are in the reciprocal axes of the conventional cell.", "The remaining notes are on the crystal's structure and ground state.", "The gap in r²SCAN+rVV10 is typically 20 to 30% too narrow, by our tests."], "structure": {"cell": {"a": 4.31, "c": 24.087}, "sites": [["Cs", "3a", 0, 0, 0], ["La", "3b", 0, 0, 0.5], ["S", "6c", 0, 0, 0.2298]], "relaxed_in": "r²SCAN+rVV10", "starting_structure": "a calculated one from the Materials Project"}, "values": {"electron_mass_mₑ": 0.58, "electron_masses_by_direction_mₑ": {"in the ab plane": 0.57, "along c": 0.61}, "electron_density_of_states_mass_mₑ": 1.4, "effective_density_of_conduction_states_at_300_K_per_cm3": 4e+19, "conduction_bottom_at": "zone-boundary point k = (0, 0.5, 1)", "distance_to_the_next_conduction_band_eV": 1.34, "hole_mass_mₑ": 1.6, "hole_masses_by_direction_mₑ": {"in the ab plane": 1.4, "along c": 2.1}, "hole_density_of_states_mass_mₑ": 5.6, "effective_density_of_valence_states_at_300_K_per_cm3": 3.3e+20, "valence_top_at": "Γ", "distance_to_the_next_valence_band_eV": 0.0}, "ground_state": {"method": "r²SCAN+rVV10", "program": "dft", "energy_above_hull_meV_per_atom": 0, "magnetic_order": "none"}, "notes_on_the_results": {"notes": ["Two bands meet at the valence top."]}, "run_times": {"this_property": ["r²SCAN+rVV10 single point with band energies, 4 runs (4 atoms, 81 k-points): from 7 s (bands at 50 k-points) to 15 s (bands at 262 k-points) on 4 vCPUs (AMD EPYC), summing to 45 s.", "r²SCAN+rVV10 single point with band energies, 2 runs (4 atoms, 81 k-points, bands at 320 k-points): 7 s each on 16 vCPUs (AMD EPYC).", "BoltzTraP2, band interpolation and Boltzmann transport (4 atoms, 4 bands, 667 irreducible k-points): 33 s on 4 vCPUs (AMD EPYC).", "Together these used 8.9 vCPU-minutes."]}}